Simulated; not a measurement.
{"formula": "CsCrP2TeS6", "space_group": "C2", "property": "band gap", "method": {"name": "HSE06, without phonons or spin–orbit coupling, but for the values that name the coupling", "program": "dft", "known_error": "In our tests on 44 magnetic insulators of 3d metals, HSE06 missed the measured gap, mostly an edge of absorption, by 0.7 eV on average, and was usually too wide."}, "notes": ["Whether the gap is direct is judged in the zone of the magnetic cell, which is twice as large as the crystal's primitive cell and folds its bands.", "HSE06 can open a false gap in a magnetic chalcogenide, pnictide or intermetallic compound of V, Cr, Fe, Co or Ni that is really a metal, or make a real gap far too wide: in one of our tests three times the measured one.", "Excitations within a partly filled d shell can absorb light far below this gap.", "That is with the moments along c, and is only an estimate, since a magnet's band edges may be other states in the two methods.", "The remaining notes are on the crystal's structure and ground state.", "r²SCAN+rVV10 can choose the wrong magnetic order, or give one to a crystal that really has none."], "structure": {"cell": {"a": 8.987, "b": 9.482, "c": 7.18, "beta": 96.65}, "sites": [["Cs", "2a", 0, 0, 0], ["Cr", "2b", 0, 0.6317, 0.5], ["P", "4c", 0.2103, 0.2809, 0.5776], ["Te", "2b", 0, 0.1108, 0.5], ["S", "4c", 0.1488, 0.6625, 0.2411], ["S", "4c", 0.1454, 0.4586, 0.7011], ["S", "4c", 0.1743, 0.8039, 0.6485]], "relaxed_in": "r²SCAN+rVV10", "starting_structure": "a calculated one from the Open Quantum Materials Database"}, "values": {"band_gap_eV": 2.64, "gap_type": "indirect", "least_direct_gap_eV": 2.74, "band_gap_with_spin_orbit_eV": 2.62}, "ground_state": {"method": "r²SCAN+rVV10", "program": "dft", "energy_above_hull_meV_per_atom": 47, "band_gap_eV": 1.83, "band_gap_with_spin_orbit_eV": 1.81, "magnetic_order": "antiferromagnetic"}, "notes_on_the_results": {"notes": ["The gap with spin–orbit coupling is HSE06's, less the 0.02 eV that the coupling takes from the gap in r²SCAN+rVV10 on this structure."]}, "run_times": {"this_property": ["HSE06 single point with band energies (22 atoms, 12 k-points, bands at 9 k-points, spin-polarised): 1.9 min on 16 vCPUs (Intel Xeon)."]}}